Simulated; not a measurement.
{"formula": "Ba3CaS4", "space_group": "Cmmm", "property": "phonon spectrum", "method": {"name": "harmonic phonons by finite displacements in r²SCAN+rVV10", "program": "The DFT code for the forces and phonopy 4.13 for the interpolation, with our own scripts for the force constants and sums", "known_error": "In our tests of r²SCAN on insulators without moments, the highest optical frequency at Γ, without any longitudinal shift, was typically 1.3% from the measured one (91 crystals) and the entropy at 298 K 1.2% (62), with nine in ten within about 6 and 4%, but one soft polar mode was 30% too low."}, "notes": ["The force constants are from frozen waves at 8 distinct wavevectors, on a superlattice that is at least 17 Å across.", "The LO–TO splitting is from Born charges and ε∞ found by perturbation theory with r²SCAN.", "The optical frequencies at Γ are without the shift of the longitudinal modes.", "The sums over the modes are given whether or not the crystal survives to each temperature, and leave out anharmonicity and thermal expansion.", "An instability between the calculated wavevectors could be missed, as could a weak one to a uniform strain.", "The Debye temperature is that of a Debye spectrum with the same mean frequency, and can lie far from the usual one, which rests on the sound waves.", "The dispersion's lines are in the reciprocal axes of the conventional cell, and run from Γ up to the wave that doubles the primitive cell. A point with * is interpolated, which is least sure for the lowest branches, and can make a real mode imaginary. At ζ = 0 the longitudinal modes have their shift for that direction.", "Wavevectors q are in the reciprocal axes of the conventional cell. After ≡ comes the shortest equivalent one.", "The remaining notes are on the crystal's structure and ground state.", "The gap in r²SCAN+rVV10 is typically 20 to 30% too narrow, by our tests."], "structure": {"cell": {"a": 8.818, "b": 12.45, "c": 4.403}, "sites": [["Ba", "2a", 0, 0, 0], ["Ba", "4f", 0.25, 0.25, 0.5], ["Ca", "2b", 0.5, 0, 0], ["S", "4h", 0.2669, 0, 0.5], ["S", "4i", 0, 0.2598, 0]], "relaxed_in": "r²SCAN+rVV10", "starting_structure": "a calculated one from the Alexandria database"}, "values": {"has_imaginary_modes": false, "highest_frequency_cm-1": 286, "optical_frequencies_at_gamma_cm-1": [65, 66, 84, 88, 93, 102, 122, 135, 135, 138, 138, 142, 166, 180, 195, 199, 204, 208, 219, 221, 257], "highest_longitudinal_frequency_at_gamma_cm-1": 286, "frequencies_at_zone_boundary_cm-1": {"q = (1, 0, 0) ≡ (0, 1, 0)": [47, 47, 53, 57, 71, 84, 88, 100, 107, 126, 135, 137, 139, 141, 148, 167, 194, 195, 202, 205, 214, 214, 253, 266], "q = (1/2, 1/2, 0)": [53, 56, 67, 68, 74, 82, 91, 94, 102, 113, 134, 134, 136, 141, 145, 161, 199, 201, 204, 205, 211, 220, 264, 277], "q = (1, 0, 1/2)": [60, 63, 68, 68, 85, 87, 88, 105, 116, 134, 136, 136, 143, 151, 159, 169, 180, 204, 208, 208, 210, 213, 217, 257], "q = (1/2, 1/2, 1/2)": [66, 76, 78, 78, 89, 93, 96, 113, 113, 131, 132, 142, 145, 150, 154, 174, 192, 195, 205, 206, 210, 211, 238, 240], "q = (0, 0, 1/2)": [71, 72, 78, 87, 88, 88, 100, 105, 125, 134, 140, 142, 147, 148, 157, 164, 175, 205, 206, 207, 209, 215, 227, 253]}, "dispersion_cm-1": {"(ζ, 0, 0)": {"ζ = 0": [0, 0, 0, 65, 66, 84, 87, 94, 102, 122, 135, 138, 138, 142, 166, 166, 180, 195, 204, 208, 219, 221, 257, 281], "ζ = 1/4*": [22, 30, 43, 66, 74, 83, 83, 98, 101, 117, 134, 136, 137, 144, 160, 163, 180, 196, 203, 207, 220, 223, 260, 278], "ζ = 1/2*": [43, 51, 70, 71, 72, 77, 87, 101, 104, 111, 133, 136, 138, 145, 150, 150, 195, 198, 199, 203, 218, 224, 265, 269], "ζ = 3/4*": [55, 55, 60, 61, 66, 81, 91, 101, 107, 115, 135, 136, 138, 143, 147, 158, 196, 198, 202, 205, 215, 216, 259, 266], "ζ = 1": [47, 47, 53, 57, 71, 84, 88, 100, 107, 126, 135, 137, 139, 141, 148, 167, 194, 195, 202, 205, 214, 214, 253, 266]}, "(0, ζ, 0)": {"ζ = 0": [0, 0, 0, 65, 66, 84, 87, 93, 102, 122, 135, 138, 138, 142, 166, 180, 186, 195, 199, 204, 208, 219, 257, 286], "ζ = 1/4*": [18, 19, 35, 64, 65, 85, 88, 91, 102, 124, 135, 139, 139, 142, 163, 178, 189, 196, 198, 205, 209, 218, 258, 284], "ζ = 1/2*": [33, 33, 62, 63, 65, 84, 88, 89, 102, 126, 136, 140, 140, 141, 155, 174, 194, 196, 197, 206, 211, 216, 258, 279], "ζ = 3/4*": [42, 43, 57, 59, 76, 81, 88, 99, 101, 127, 135, 139, 139, 141, 150, 169, 195, 196, 201, 206, 213, 214, 255, 271], "ζ = 1": [47, 47, 53, 57, 71, 84, 88, 100, 107, 126, 135, 137, 139, 141, 148, 167, 194, 195, 202, 205, 214, 214, 253, 266]}, "(0, 0, ζ)": {"ζ = 0": [0, 0, 0, 66, 66, 84, 87, 93, 103, 122, 135, 135, 138, 142, 166, 169, 180, 199, 204, 208, 219, 221, 257, 278], "ζ = 1/8*": [22, 29, 42, 69, 75, 84, 89, 94, 109, 119, 135, 136, 138, 144, 163, 175, 178, 198, 204, 207, 214, 221, 253, 276], "ζ = 1/4*": [41, 53, 76, 76, 83, 90, 93, 98, 110, 125, 135, 139, 142, 149, 156, 164, 194, 199, 203, 205, 206, 219, 243, 268], "ζ = 3/8*": [59, 67, 81, 84, 89, 94, 96, 102, 114, 135, 138, 141, 144, 150, 154, 162, 185, 203, 205, 206, 206, 216, 232, 258], "ζ = 1/2": [71, 72, 78, 87, 88, 88, 100, 105, 125, 134, 140, 142, 147, 148, 157, 164, 175, 205, 206, 207, 209, 215, 227, 253]}}, "density_of_states": {"bin_width_cm-1": 20, "percent_of_modes": [0, 1, 4, 13, 12, 8, 11, 14, 4, 5, 19, 2, 4, 3, 0]}, "mean_frequency_cm-1": 144, "mean_frequency_by_element_cm-1": {"Ba": 93, "Ca": 145, "S": 182}, "debye_temperature_of_the_mean_frequency_K": 277, "widest_gap_cm-1": 0, "zero_point_energy_meV_per_atom": 26.8, "vibrational_free_energy_meV_per_atom": {"50 K": 26, "100 K": 21, "200 K": -1, "298 K": -34, "600 K": -179, "1000 K": -432}, "vibrational_entropy_J_per_K_mol_atoms": {"50 K": 4.5, "100 K": 13.6, "200 K": 27.8, "298 K": 37.0, "600 K": 54.0, "1000 K": 66.7}, "isochoric_heat_capacity_J_per_K_mol_atoms": {"50 K": 8.8, "100 K": 17.4, "200 K": 22.6, "298 K": 23.8, "600 K": 24.7, "1000 K": 24.8}, "isochoric_specific_heat_at_298_K_J_per_g_K": 0.328, "mean_on_site_force_constant_N_per_m": {"Ba": 83, "Ca": 53, "S": 67}, "rms_displacement_along_one_axis_at_298_K_Å": {"Ba": 0.096, "Ca": 0.11, "S": 0.105}, "rms_displacement_along_one_axis_at_0_K_Å": {"Ba": 0.039, "Ca": 0.056, "S": 0.057}, "rms_displacement_by_axis_at_298_K_Å": {"Ba": {"a": 0.097, "b": 0.097, "c": 0.095}, "Ca": {"a": 0.108, "b": 0.106, "c": 0.116}, "S": {"a": 0.104, "b": 0.106, "c": 0.105}}}, "ground_state": {"method": "r²SCAN+rVV10", "program": "dft", "energy_above_hull_meV_per_atom": 56, "magnetic_order": "none"}, "notes_on_the_results": {"notes": ["The zone's boundary is listed only where a wave doubles the cell. The softest mode there has 85% of its kinetic energy on Ba and 15% on S, and moves the atoms mostly along a. Ba moves furthest.", "The spectrum has no gap wider than 6 cm⁻¹."]}, "run_times": {"this_property": ["r²SCAN+rVV10 single point (8 atoms, 128 k-points): 20 s on 4 vCPUs (Intel Xeon).", "r²SCAN+rVV10 single point, 54 runs: from 5 s (8 atoms, 128 k-points) to 62 s (32 atoms, 32 k-points) on 16 vCPUs, summing to 19 min.", "r²SCAN DFPT permittivity and Born charges with their ground state (8 atoms, 54 k-points, further k-points of its own for the field's response): 15 s on 16 vCPUs (Intel Xeon).", "phonopy, phonon spectrum and thermal properties from given force constants (8 atoms): 2 s on 4 vCPUs (Intel Xeon).", "phonopy, phonon density of states from given force constants (8 atoms): 1 s on 4 vCPUs (AMD EPYC).", "phonopy, phonon dispersion from given force constants (8 atoms): 1 s on 4 vCPUs (Intel Xeon).", "Together these used 5.1 vCPU-hours."]}}